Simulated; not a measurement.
{"formula": "C18H12CuN2O2", "space_group": "P2_1/c", "property": "refractive index and optical absorption", "method": {"name": "r²SCAN+rVV10 by independent particles, moved to HSE06's gap, without excitons, local fields, phonons or spin–orbit coupling", "program": "dft", "known_error": "We have no test on magnets, and in our tests on 54 other crystals with direct gaps over 1.2 eV, it missed the refractive index measured below the gap by 3% on average."}, "notes": ["In a magnet one shift for all transitions is crude, and those within an ion's own shell, which colour many such crystals, are missing. Local fields, which are strong in a molecule or a molecular ion, would lower the index most along its bonds, and can halve the birefringence, though they hardly changed a carbonate's.", "The onsets share the error of HSE06's gap. In our tests on nine magnetic oxides of copper, HSE06's gap was always wider than the measured one, by 1.4 eV on average.", "Coordinates of k are in the reciprocal axes of the conventional cell.", "The remaining notes are on the crystal's structure and ground state.", "r²SCAN binds monovalent Cu in oxides too weakly against divalent Cu and the metal, by about 0.1 eV for each Cu atom in our test against measurement. So it makes Cu₂O unstable against CuO and Cu, though the real one is stable.", "Without a U, the gap in r²SCAN+rVV10 of a compound with moments on an open d shell can be several times too narrow.", "r²SCAN+rVV10 can choose the wrong magnetic order, or give one to a crystal that really has none."], "caution": "The crystal's structure or ground state is in some doubt; see the notes after the results.", "values": {"refractive_index_at_long_wavelengths": 1.99, "electronic_permittivity": 3.97, "refractive_index_at_589_nm": 2.14, "refractive_index_at_589_nm_by_polarisation": {"nearly perpendicular to the bc plane": 1.98, "along b": 2.09, "at 7° from c": 2.36}, "birefringence_at_long_wavelengths": 0.345, "birefringence_at_589_nm": 0.378, "abbe_number": null, "onset_of_direct_absorption_at_1_per_μm_eV": 2.36, "onset_above_band_gap_eV": 0.12, "onset_of_direct_absorption_at_10_per_μm_eV": 3.17, "direct_absorption_at_589_nm_per_μm": 0, "efficiency_of_an_ideal_solar_cell_0.5_μm_thick_by_direct_absorption_percent": 14.7}, "structure": {"cell": {"a": 9.912, "b": 5.032, "c": 15.077, "beta": 119.99}, "sites": [["N", "4e", 0.1225, 0.2271, 0.962], ["H", "4e", 0.0619, 0.0806, 0.8201], ["H", "4e", 0.2297, 0.0989, 0.2925], ["H", "4e", 0.2363, 0.5907, 0.263], ["H", "4e", 0.3899, 0.7292, 0.9305], ["H", "4e", 0.4176, 0.5865, 0.7542], ["H", "4e", 0.4617, 0.576, 0.6076], ["Cu", "2a", 0, 0, 0], ["C", "4e", 0.1323, 0.2267, 0.8778], ["C", "4e", 0.1784, 0.1014, 0.6219], ["C", "4e", 0.2043, 0.0925, 0.5368], ["C", "4e", 0.2282, 0.0928, 0.3638], ["C", "4e", 0.2568, 0.586, 0.1989], ["C", "4e", 0.3047, 0.5963, 0.0297], ["C", "4e", 0.3144, 0.5888, 0.9395], ["C", "4e", 0.358, 0.7293, 0.6927], ["C", "4e", 0.3837, 0.7216, 0.6108], ["O", "4e", 0.0813, 0.2213, 0.121]], "relaxed_in": "r²SCAN+rVV10", "starting_structure": "a measured one from the Crystallography Open Database"}, "ground_state": {"method": "r²SCAN+rVV10", "program": "dft", "energy_above_hull_meV_per_atom": 205, "magnetic_order": "ferromagnetic", "kind_of_order_is_decided_in_this_method": false}, "notes_on_the_results": {"notes": ["Every transition is moved up by 0.72 eV, which makes the least direct gap 2.28 eV, as in HSE06. The band gap in HSE06 is 2.24 eV, and without a phonon or the flip of a spin nothing is absorbed between the two.", "The transition across r²SCAN+rVV10's least direct gap, at a point near k = (0, 0.23, 0), is forbidden or nearly so: its Kane energy 2|p|²/m is under 0.01 eV. The first transition at that point whose mean Kane energy is 1 eV or more lies 1.83 eV higher.", "Some polarisation reaches 1 per μm at 2.31 eV, and at 2.96 eV all of them do, a spread of 0.65 eV. The first polarisation lies at 12° from a and the last nearly perpendicular to the ab plane, 75° apart.", "Up to 9 eV, the mean ε₂, smoothed by 0.1 eV, has peaks of 1.1 at 3.2 eV, 5.9 at 4.4 eV, 5.5 at 5.5 eV and 2.2 at 6.9 eV.", "The mean index rises by 0.1981 from 656 to 486 nm, for an Abbe number of 5.8, which doesn't count, since the crystal absorbs at or near those wavelengths.", "The mean indices, the absorption, its onsets and the efficiency are from n and k averaged over the three principal polarisations, whose permittivities are the eigenvalues of the complex tensor. The electronic permittivity is the mean of those eigenvalues in the static limit, and so needn't be the mean index squared.", "Sunlight (AM1.5G) offers 10.0 mA/cm² above the band gap of 2.24 eV, of which a film 500 nm thick on a mirror, with no reflection at its front, absorbs 8.2. With only the radiative loss of a perfect absorber with that gap, a film's efficiency would be 14.7%.", "The remaining notes are on the crystal's structure and ground state.", "The magnetic order is undecided, since the lowest states are too close to rank with confidence."]}, "run_times": {"this_property": ["HSE06 single point with band energies (70 atoms, 12 k-points, bands at 10 k-points, spin-polarised): 86 s on 32 vCPUs (Intel Xeon).", "r²SCAN+rVV10 single point with independent-particle optics (70 atoms, 60 k-points, 30-point k-mesh for the optics, 288 bands, k·p interpolation between the k-points, spin-polarised): 2.8 min on 16 vCPUs (Intel Xeon).", "r²SCAN+rVV10 single point with independent-particle optics (70 atoms, 60 k-points, 1 k-point for the optics, 89 empty bands, spin-polarised): 76 s on 16 vCPUs (AMD EPYC).", "Together these used 1.8 vCPU-hours."]}}